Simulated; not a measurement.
{"formula": "Ca2Pt4AgSb3", "space_group": "P-4m2", "property": "relaxed structure and formation energy", "method": {"name": "r²SCAN", "program": "our DFT code", "known_error": "On compounds other than oxides and halides in our tests, it missed measured formation enthalpies by 0.06 eV per atom and volumes by 1.6% on average. Its competing phases and elements may have used any of our builds. Put on one zero, their energies agreed within 0.13 meV per atom in nine of ten, but about one magnetic run in fifty ended in another state."}, "notes": ["A learned potential took the relaxation's first steps, and DFT finished it. No distortion of lower symmetry was looked for, except any that an order of spins or orbitals brings, so the crystal may be unstable against one.", "The values with spin–orbit coupling rest on a further run, with no atom moved. All the others leave it out. In our tests on six compounds, our DFT code and VASP differed by 0.01 eV per atom on average in the coupling's effect on the formation energy.", "The hull is built from a list of measured and predicted phases of these elements, in the same method. Most of those were relaxed by a learned potential and then loosely by DFT, which in a few left the potential's cell as it was.", "In our tests the cohesive energies of 22 transition metals missed by 0.4 eV per atom on average, and a compound carries its elements' errors in proportion.", "The states at the Fermi level are averaged over about 0.1 eV.", "A label such as Pt1 counts that element's sites, in the structure's order.", "The formation energy is relative to fcc Ca, fcc Pt, fcc Ag and rhombohedral Sb.", "Our list of phases has no other structure of this formula, so none was compared."], "values": {"formation_energy_eV_per_atom": -0.721, "energy_above_hull_meV_per_atom": 72, "cohesive_energy_eV_per_atom": 4.46, "band_gap_eV": 0.0, "states_at_fermi_level_per_eV_per_atom": 0.38, "unenhanced_sommerfeld_coefficient_mJ_per_K2_per_mol_of_atoms": 0.9, "density_g_per_cm3": 10.09, "volume_Å3_per_atom": 21.94, "magnetic_order": "none", "formation_energy_with_spin_orbit_eV_per_atom": -0.688, "band_gap_with_spin_orbit_eV": 0.0, "states_at_fermi_level_with_spin_orbit_per_eV_per_atom": 0.39, "dimensions_of_bonding": 3, "is_polar": false, "nearest_neighbours_Å": {"Pt–Sb": 2.53, "Pt–Ag": 2.68, "Ca–Pt": 3.43}, "neighbours": {"Ca": "8 Pt (4 at 3.43 and 4 at 3.51 Å), 6 Sb (4 at 3.45 and 2 at 3.50 Å) and 2 Ag at 3.50 Å [1 more Sb at 4.07 Å]", "Pt1 and Pt2": "4 Sb at 2.66 Å, 4 Pt at 3.20 Å and 4 Ca at 3.51 Å", "Pt3": "3 Sb (1 at 2.53 and 2 at 2.68 Å), 2 Ag at 2.68 Å and 4 Ca at 3.43 Å", "Ag": "4 Pt at 2.68 Å, 4 Sb at 3.20 Å and 4 Ca at 3.50 Å [distorted cuboctahedron]", "Sb1": "4 Pt at 2.68 Å, 4 Ag at 3.20 Å and 4 Ca at 3.50 Å [distorted cuboctahedron]", "Sb2": "5 Pt (1 at 2.53 and 4 at 2.66 Å) and 4 Ca at 3.45 Å [1 more Ca at 4.07 Å]"}, "lowest_mixture_of_other_formulas": [{"formula": "CaPt2", "space_group": "Fd-3m", "share_of_atoms": 0.3, "formation_energy_eV_per_atom": -1.024, "structure_is_from": "the Materials Project"}, {"formula": "PtSb2", "space_group": "Pa-3", "share_of_atoms": 0.3, "formation_energy_eV_per_atom": -0.53, "structure_is_from": "the Materials Project"}, {"formula": "CaPtSb", "space_group": "Pnma", "share_of_atoms": 0.3, "formation_energy_eV_per_atom": -1.086, "structure_is_from": "the Materials Project"}, {"formula": "Ag", "share_of_atoms": 0.1}], "energy_above_that_mixture_meV_per_atom": 72}, "structure": {"cell": {"a": 4.531, "c": 10.687}, "sites": [["Ca", "2g", 0, 0.5, 0.2506], ["Pt", "1a", 0, 0, 0], ["Pt", "1b", 0.5, 0.5, 0], ["Pt", "2g", 0, 0.5, 0.6335], ["Ag", "1c", 0.5, 0.5, 0.5], ["Sb", "1d", 0, 0, 0.5], ["Sb", "2g", 0, 0.5, 0.8701]], "relaxed_in": "r²SCAN", "before_relaxation": {"source": "a calculated one from the Alexandria database", "space_group": "P-4m2", "cell": {"a": 4.571, "c": 10.748}, "sites": [["Ca", "2g", 0, 0.5, 0.2504], ["Pt", "1a", 0, 0, 0], ["Pt", "1b", 0.5, 0.5, 0], ["Pt", "2g", 0, 0.5, 0.6345], ["Ag", "1c", 0.5, 0.5, 0.5], ["Sb", "1d", 0, 0, 0.5], ["Sb", "2g", 0, 0.5, 0.8711]]}}, "notes_on_the_results": {"notes": ["No lower state came from starting with parallel or opposed spins."]}, "run_times": {"relaxation_and_ground_state": ["The learned potential PET-MAD, first guess at the structure, which DFT may not use (10 atoms): 13 s on 4 vCPUs (AMD EPYC).", "Our DFT code, r²SCAN single point, 8 runs: from 16 s (10 atoms, 144 k-points, light settings) to 50 s (20 atoms, 72 k-points, spin-polarised, light settings) on 4 vCPUs (AMD EPYC), summing to 3.4 min.", "Our DFT code, r²SCAN single point, 2 runs (20 atoms, 72 k-points, spin-polarised, light settings): 21 to 30 s each on 16 vCPUs (AMD EPYC).", "Our DFT code, r²SCAN relaxation (10 atoms, 196 k-points, 5 steps): 15 s on 16 vCPUs (AMD EPYC).", "Our DFT code, r²SCAN single point with band energies (10 atoms, 196 k-points, bands at 121 k-points): 20 s on 16 vCPUs (AMD EPYC).", "Our DFT code, r²SCAN single point with density of states (10 atoms, 147 k-points, 1,176-point k-mesh for the density of states): 19 s on 16 vCPUs (AMD EPYC).", "Our DFT code, r²SCAN+SOC single point with density of states (10 atoms, 147 k-points, 1,176-point k-mesh for the density of states): 51 s on 16 vCPUs (AMD EPYC).", "Together these used 56 vCPU-minutes."]}}